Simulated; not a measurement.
{"material": "β-Ga₂O₃/β-AlIn₀.₂₅Ga₀.₇₅O₃ on β-Ga₂O₃(001)", "family": "junctions of β-Ga₂O₃'s alloys", "design": {"substrate": "beta-Ga2O3", "face": "001", "first": "beta-Ga2O3", "second": "beta-AlIn0.25Ga0.75O3"}, "junction": "β-Ga₂O₃/β-AlIn₀.₂₅Ga₀.₇₅O₃ on β-Ga₂O₃(001)", "structure": "β-gallia", "substrate": "β-Ga₂O₃", "face": "(001)", "method": {"program": "dft", "version": "0.2.0 for most permittivities and relaxations of superlattices", "settings": "PAW at 520 eV. Each layer is relaxed in r²SCAN as a strained bulk crystal. Its band edges are those of a dielectric-dependent hybrid, which is PBE0 with its share of exact exchange set once to the inverse of the layer's electronic permittivity in r²SCAN. r²SCAN adds the shifts from a finer k-mesh and from spin–orbit coupling. The potentials at the atoms of an r²SCAN superlattice line up the two layers, whose middles are held while the interfaces relax, and the barriers are the mean of its two interfaces'."}, "check_against_measurements": {"summary": "The barrier for electrons was compared with 10 measured junctions of β-(Al,Ga)₂O₃ on β-Ga₂O₃ (Bhuiyan et al., 2020, 2021 and 2023; Wakabayashi et al., 2018), each a valence offset from photoemission plus measured gaps, with up to 52% Al, which was rounded to eighths. Its mean error was 0.07 eV in a value and 0.12 eV in a change between two junctions, but nine of the ten come from one laboratory and are uncertain by 0.15 to 0.2 eV, and four are on (100), which isn't offered here since its calculated value depends by up to 0.2 eV on where the alloy's cell is cut. The barrier for holes, on which the type of alignment rests, failed its check, and the face's effect, alloys with In or more Al, other substrates and the gaps are unchecked.", "properties": {"barrier for electrons": {"bar": "met", "least_change_taken_as_resolved": "0.2 eV"}}, "failed": {"barrier for holes": "an error in a change of 0.133 eV, against a bar of 0.06 and 0.125 for predicting no change"}}, "warnings": "An alloy is one small ordered cell, the interfaces are undoped, and the atoms don't vibrate. Whether a layer could be grown, or would relax its strain, separate or take another structure, is untested.", "definitions": "The barrier for electrons is the second layer's conduction edge less the first's, and that for holes is the first's valence edge less the second's. Of the four methods, the last is the result, and the only one that the check against measurements speaks of. The substrate only sets the lattice in the plane. Strain is positive under tension, against a lattice that in an alloy is interpolated linearly between calculated ones.", "barriers_from_the_first_layer_into_the_second_eV": {"r²SCAN": {"electrons": 0.489, "holes": -0.083}, "HSE06": {"electrons": 0.42, "holes": -0.062}, "dielectric-dependent hybrid": {"electrons": 0.528, "holes": 0.137}, "that hybrid with spin–orbit coupling": {"electrons": 0.528, "holes": 0.138}}, "calculated_alignment": "straddling (type I)", "layers": [{"material": "β-Ga₂O₃", "is_an_ordered_model_of_an_alloy": false, "strains_along_the_cell_vectors_in_the_plane_percent": [0.0, 0.0], "principal_strains_in_the_plane_percent": [0.0, 0.0], "strain_along_the_growth_percent": -0.01, "mean_bonds_A": {"Ga–O": 1.998, "Ga–O in tetrahedra": 1.844}, "electronic_permittivity_r2scan": 3.77, "share_of_exact_exchange": 0.265, "orbitals_of_the_edges_r2scan": {"valence": {"O 2p": 0.986, "Ga 4p": 0.005, "Ga 3d": 0.007}, "conduction": {"O 2s": 0.318, "O 2p": 0.009, "Ga 4s": 0.66, "Ga 4p": 0.012}}, "gap_eV": {"r²SCAN": 3.023, "HSE06": 4.17, "dielectric-dependent hybrid": 5.04, "that hybrid with spin–orbit coupling": 5.041}, "structure_before_relaxing_A": {"symbols": ["O", "O", "O", "O", "O", "O", "O", "O", "O", "O", "O", "O", "Ga", "Ga", "Ga", "Ga", "Ga", "Ga", "Ga", "Ga"], "cell": [[12.254, 0.0, 0.0], [0.0, 3.039, 0.0], [-1.386625, 0.0, 5.641077]], "positions": [[1.869381, 0.0, 0.620518], [7.996381, 1.5195, 0.620518], [5.721621, 0.0, 1.449757], [11.848621, 1.5195, 1.449757], [9.528103, 0.0, 2.465151], [3.401103, 1.5195, 2.465151], [1.339272, 0.0, 3.175926], [7.466272, 1.5195, 3.175926], [5.145753, 0.0, 4.19132], [-0.981247, 1.5195, 4.19132], [8.997993, 0.0, 5.020559], [2.870993, 1.5195, 5.020559], [7.65224, 0.0, 1.771298], [1.52524, 1.5195, 1.771298], [3.215135, 0.0, 3.869779], [9.342135, 1.5195, 3.869779], [10.866882, 0.0, 1.156421], [4.739882, 1.5195, 1.156421], [0.000493, 0.0, 4.484656], [6.127493, 1.5195, 4.484656]]}, "structure_after_relaxing_A": {"symbols": ["O", "O", "O", "O", "O", "O", "O", "O", "O", "O", "O", "O", "Ga", "Ga", "Ga", "Ga", "Ga", "Ga", "Ga", "Ga"], "cell": [[12.254, 0.0, 0.0], [0.0, 3.039, 0.0], [-1.386338, 0.0, 5.640738]], "positions": [[1.861229, -0.0, 0.615715], [7.988229, 1.5195, 0.615715], [5.726313, -0.0, 1.445238], [11.853313, 1.5195, 1.445238], [9.524832, -0.0, 2.462098], [3.397832, 1.5195, 2.462098], [1.34283, -0.0, 3.178639], [7.46983, 1.5195, 3.178639], [5.141349, -0.0, 4.1955], [-0.985651, 1.5195, 4.1955], [9.006433, -0.0, 5.025023], [2.879433, 1.5195, 5.025023], [7.636168, -0.0, 1.773907], [1.509168, 1.5195, 1.773907], [3.231494, -0.0, 3.866831], [9.358494, 1.5195, 3.866831], [10.86025, -0.0, 1.157464], [4.73325, 1.5195, 1.157464], [0.007411, -0.0, 4.483274], [6.134411, 1.5195, 4.483274]]}}, {"material": "β-AlIn₀.₂₅Ga₀.₇₅O₃", "is_an_ordered_model_of_an_alloy": true, "strains_along_the_cell_vectors_in_the_plane_percent": [0.34, 0.6], "principal_strains_in_the_plane_percent": [0.34, 0.6], "strain_along_the_growth_percent": 0.02, "mean_bonds_A": {"In–O": 2.133, "Al–O": 1.958, "Ga–O in tetrahedra": 1.843, "Al–O in tetrahedra": 1.798}, "electronic_permittivity_r2scan": 3.4, "share_of_exact_exchange": 0.294, "orbitals_of_the_edges_r2scan": {"valence": {"O 2p": 0.98, "Al 3p": 0.007}, "conduction": {"O 2s": 0.285, "O 2p": 0.09, "In 5s": 0.163, "Al 3s": 0.141, "Al 3p": 0.008, "Ga 4s": 0.298, "Ga 4p": 0.011}}, "gap_eV": {"r²SCAN": 3.428, "HSE06": 4.528, "dielectric-dependent hybrid": 5.705, "that hybrid with spin–orbit coupling": 5.706}, "structure_before_relaxing_A": {"symbols": ["O", "O", "O", "O", "O", "O", "O", "O", "O", "O", "O", "O", "In", "Al", "Al", "Al", "Ga", "Ga", "Al", "Ga"], "cell": [[12.254, 0.0, 0.0], [0.0, 3.039, 0.0], [-1.336968, 0.0, 5.59338]], "positions": [[1.874844, 0.0, 0.615272], [8.001844, 1.5195, 0.615272], [5.734383, 0.0, 1.437499], [11.861383, 1.5195, 1.437499], [9.549803, 0.0, 2.444307], [3.422803, 1.5195, 2.444307], [1.367229, 0.0, 3.149073], [7.494229, 1.5195, 3.149073], [5.182649, 0.0, 4.155881], [-0.944351, 1.5195, 4.155881], [9.042189, 0.0, 4.978108], [2.915189, 1.5195, 4.978108], [7.667832, 0.0, 1.756321], [1.540832, 1.5195, 1.756321], [3.2492, 0.0, 3.837059], [9.3762, 1.5195, 3.837059], [10.877062, 0.0, 1.146643], [4.750062, 1.5195, 1.146643], [0.039971, 0.0, 4.446737], [6.166971, 1.5195, 4.446737]]}, "structure_after_relaxing_A": {"symbols": ["O", "O", "O", "O", "O", "O", "O", "O", "O", "O", "O", "O", "In", "Al", "Al", "Al", "Ga", "Ga", "Al", "Ga"], "cell": [[12.254, 0.0, 0.0], [0.0, 3.039, 0.0], [-1.364949, 0.0, 5.610081]], "positions": [[1.808498, -0.0, 0.628786], [8.062343, 1.5195, 0.449334], [5.549561, -0.0, 1.362274], [11.947507, 1.5195, 1.499186], [9.696151, 0.0, 2.585628], [3.280902, 1.5195, 2.424053], [1.323047, 0.0, 3.18944], [7.573299, 1.5195, 3.324732], [5.024516, -0.0, 4.069079], [-0.863405, 1.5195, 4.240755], [9.226523, 0.0, 5.025425], [2.862748, 1.5195, 4.87673], [7.638249, 0.0, 1.789975], [1.497318, 1.5195, 1.775201], [3.146693, -0.0, 3.775803], [9.518249, 1.5195, 3.940424], [10.962778, 0.0, 1.209704], [4.560735, 1.5195, 1.061605], [0.041954, 0.0, 4.493204], [6.032838, 1.5195, 4.379474]]}}], "superlattice": {"thicknesses_A": {"β-AlIn₀.₂₅Ga₀.₇₅O₃": 14.0, "β-Ga₂O₃": 14.1}, "atoms_held": [1, 4, 7, 10, 13, 16, 19, 21, 23, 25, 26, 28, 31, 34, 37, 39, 41, 44, 46, 48, 51, 53, 54, 56, 58, 60, 63, 66, 69, 72, 75, 78, 80, 82, 85, 88, 91, 93, 95, 98], "structure_before_relaxing_A": {"symbols": ["O", "O", "O", "O", "O", "O", "O", "O", "O", "O", "O", "O", "O", "O", "O", "O", "O", "O", "O", "O", "O", "O", "O", "O", "O", "O", "O", "O", "O", "O", "In", "In", "In", "Al", "Al", "Al", "Al", "Al", "Al", "Al", "Ga", "Ga", "Ga", "Ga", "Ga", "Ga", "Al", "Al", "Ga", "Ga", "O", "O", "O", "O", "O", "O", "O", "O", "O", "O", "O", "O", "O", "O", "O", "O", "O", "O", "O", "O", "O", "O", "O", "O", "O", "O", "O", "O", "O", "O", "Ga", "Ga", "Ga", "Ga", "Ga", "Ga", "Ga", "Ga", "Ga", "Ga", "Ga", "Ga", "Ga", "Ga", "Ga", "Ga", "Ga", "Ga", "Ga", "Ga"], "cell": [[12.254, 0.0, 0.0], [0.0, 3.039, 0.0], [5.375782, 0.0, 28.127048]], "positions": [[1.808498, 0.0, 0.628786], [12.697549, 0.0, 6.238867], [11.3326, 0.0, 11.848948], [8.062343, 1.5195, 0.449334], [6.697394, 1.5195, 6.059415], [5.332445, 1.5195, 11.669496], [5.549561, 0.0, 1.362274], [4.184612, 0.0, 6.972355], [2.819663, 0.0, 12.582436], [11.947507, 1.5195, 1.499186], [10.582558, 1.5195, 7.109267], [9.217609, 1.5195, 12.719348], [9.696151, 0.0, 2.585628], [8.331202, 0.0, 8.195709], [6.966253, 0.0, 13.80579], [3.280902, 1.5195, 2.424053], [1.915953, 1.5195, 8.034134], [12.805004, 1.5195, 13.644215], [1.323047, 0.0, 3.18944], [12.212098, 0.0, 8.799521], [7.573299, 1.5195, 3.324732], [6.20835, 1.5195, 8.934813], [5.024516, 0.0, 4.069079], [3.659567, 0.0, 9.67916], [11.390595, 1.5195, 4.240755], [10.025646, 1.5195, 9.850836], [9.226523, 0.0, 5.025425], [7.861574, 0.0, 10.635506], [2.862748, 1.5195, 4.87673], [13.751799, 1.5195, 10.486811], [7.638249, 0.0, 1.789975], [6.2733, 0.0, 7.400056], [4.908351, 0.0, 13.010137], [1.497318, 1.5195, 1.775201], [12.386369, 1.5195, 7.385282], [11.02142, 1.5195, 12.995363], [3.146693, 0.0, 3.775803], [14.035744, 0.0, 9.385884], [9.518249, 1.5195, 3.940424], [8.1533, 1.5195, 9.550505], [10.962778, 0.0, 1.209704], [9.597829, 0.0, 6.819785], [8.23288, 0.0, 12.429866], [4.560735, 1.5195, 1.061605], [3.195786, 1.5195, 6.671686], [14.084837, 1.5195, 12.281767], [12.295954, 0.0, 4.493204], [10.931005, 0.0, 10.103285], [6.032838, 1.5195, 4.379474], [4.667889, 1.5195, 9.989555], [10.009688, 0.0, 17.461287], [8.62335, 0.0, 23.102025], [3.882688, 1.5195, 17.461287], [14.75035, 1.5195, 23.102025], [13.874772, 0.0, 18.29081], [12.488434, 0.0, 23.931548], [7.747772, 1.5195, 18.29081], [6.361434, 1.5195, 23.931548], [5.419291, 0.0, 19.30767], [16.286953, 0.0, 24.948408], [11.546291, 1.5195, 19.30767], [10.159953, 1.5195, 24.948408], [10.877627, 0.0, 14.383473], [9.491289, 0.0, 20.024211], [8.104951, 0.0, 25.664949], [4.750627, 1.5195, 14.383473], [15.618289, 1.5195, 20.024211], [14.231951, 1.5195, 25.664949], [14.676146, 0.0, 15.400334], [13.289808, 0.0, 21.041072], [11.90347, 0.0, 26.68181], [8.549146, 1.5195, 15.400334], [7.162808, 1.5195, 21.041072], [5.77647, 1.5195, 26.68181], [6.28723, 0.0, 16.229857], [4.900892, 0.0, 21.870595], [15.768554, 0.0, 27.511333], [12.41423, 1.5195, 16.229857], [11.027892, 1.5195, 21.870595], [9.641554, 1.5195, 27.511333], [15.784627, 0.0, 18.619479], [14.398289, 0.0, 24.260217], [9.657627, 1.5195, 18.619479], [8.271289, 1.5195, 24.260217], [12.766291, 0.0, 15.071665], [11.379953, 0.0, 20.712403], [9.993615, 0.0, 26.353141], [6.639291, 1.5195, 15.071665], [5.252953, 1.5195, 20.712403], [16.120615, 1.5195, 26.353141], [6.754709, 0.0, 18.003036], [5.368371, 0.0, 23.643774], [12.881709, 1.5195, 18.003036], [11.495371, 1.5195, 23.643774], [9.542208, 0.0, 15.688108], [8.15587, 0.0, 21.328846], [6.769532, 0.0, 26.969584], [3.415208, 1.5195, 15.688108], [14.28287, 1.5195, 21.328846], [12.896532, 1.5195, 26.969584]]}, "structure_after_relaxing_A": {"symbols": ["O", "O", "O", "O", "O", "O", "O", "O", "O", "O", "O", "O", "O", "O", "O", "O", "O", "O", "O", "O", "O", "O", "O", "O", "O", "O", "O", "O", "O", "O", "In", "In", "In", "Al", "Al", "Al", "Al", "Al", "Al", "Al", "Ga", "Ga", "Ga", "Ga", "Ga", "Ga", "Al", "Al", "Ga", "Ga", "O", "O", "O", "O", "O", "O", "O", "O", "O", "O", "O", "O", "O", "O", "O", "O", "O", "O", "O", "O", "O", "O", "O", "O", "O", "O", "O", "O", "O", "O", "Ga", "Ga", "Ga", "Ga", "Ga", "Ga", "Ga", "Ga", "Ga", "Ga", "Ga", "Ga", "Ga", "Ga", "Ga", "Ga", "Ga", "Ga", "Ga", "Ga"], "cell": [[12.254, 0.0, 0.0], [0.0, 3.039, 0.0], [5.375782, 0.0, 28.127048]], "positions": [[1.826309, 0.0, 0.699244], [12.697549, 0.0, 6.238867], [11.348224, 0.0, 11.825225], [8.128668, 1.5195, 0.446623], [6.697394, 1.5195, 6.059415], [5.313079, 1.5195, 11.662377], [5.561324, 0.0, 1.38472], [4.184612, 0.0, 6.972355], [2.796901, 0.0, 12.5752], [11.940582, 1.5195, 1.462323], [10.582558, 1.5195, 7.109267], [9.222519, 1.5195, 12.716039], [9.703994, 0.0, 2.590227], [8.331202, 0.0, 8.195709], [6.920453, 0.0, 13.73659], [3.283596, 1.5195, 2.453525], [1.915953, 1.5195, 8.034134], [12.818318, 1.5195, 13.626118], [1.31805, 0.0, 3.198127], [12.212098, 0.0, 8.799521], [7.572059, 1.5195, 3.316506], [6.20835, 1.5195, 8.934813], [5.02405, 0.0, 4.079126], [3.659567, 0.0, 9.67916], [11.394487, 1.5195, 4.234339], [10.025646, 1.5195, 9.850836], [9.226523, 0.0, 5.025425], [7.863053, 0.0, 10.628017], [2.862748, 1.5195, 4.87673], [13.749981, 1.5195, 10.475971], [7.654071, 0.0, 1.774332], [6.2733, 0.0, 7.400056], [4.862451, 0.0, 12.991405], [1.486851, 1.5195, 1.814399], [12.386369, 1.5195, 7.385282], [11.037513, 1.5195, 12.96455], [3.153329, 0.0, 3.787663], [14.035744, 0.0, 9.385884], [9.517682, 1.5195, 3.938155], [8.1533, 1.5195, 9.550505], [10.943164, 0.0, 1.189559], [9.597829, 0.0, 6.819785], [8.234962, 0.0, 12.418941], [4.569238, 1.5195, 1.105031], [3.195786, 1.5195, 6.671686], [14.082207, 1.5195, 12.267211], [12.295954, 0.0, 4.493204], [10.93066, 0.0, 10.090172], [6.032838, 1.5195, 4.379474], [4.665403, 1.5195, 9.981963], [10.036447, 0.0, 17.473602], [8.62335, 0.0, 23.102025], [3.863681, 1.5195, 17.471043], [14.75035, 1.5195, 23.102025], [13.874772, 0.0, 18.29081], [12.492503, 0.0, 23.942856], [7.747772, 1.5195, 18.29081], [6.354873, 1.5195, 23.916843], [5.419291, 0.0, 19.30767], [16.300673, 0.0, 24.961041], [11.546291, 1.5195, 19.30767], [10.14909, 1.5195, 24.931061], [10.861116, 0.0, 14.337173], [9.491289, 0.0, 20.024211], [8.080284, 0.0, 25.648874], [4.759177, 1.5195, 14.522697], [15.618289, 1.5195, 20.024211], [14.253947, 1.5195, 25.646139], [14.633577, 0.0, 15.36785], [13.289808, 0.0, 21.041072], [11.856777, 0.0, 26.663359], [8.591761, 1.5195, 15.458145], [7.162808, 1.5195, 21.041072], [5.817178, 1.5195, 26.697286], [6.317559, 0.0, 16.261796], [4.900892, 0.0, 21.870595], [15.84786, 0.0, 27.539908], [12.401286, 1.5195, 16.21774], [11.027892, 1.5195, 21.870595], [9.544107, 1.5195, 27.45514], [15.784627, 0.0, 18.619479], [14.419124, 0.0, 24.256775], [9.657627, 1.5195, 18.619479], [8.250215, 1.5195, 24.254622], [12.71763, 0.0, 15.042584], [11.379953, 0.0, 20.712403], [9.95557, 0.0, 26.313493], [6.699196, 1.5195, 15.133075], [5.252953, 1.5195, 20.712403], [16.155786, 1.5195, 26.3785], [6.764838, 0.0, 18.025732], [5.368371, 0.0, 23.643774], [12.873039, 1.5195, 17.997217], [11.495371, 1.5195, 23.643774], [9.584816, 0.0, 15.693782], [8.15587, 0.0, 21.328846], [6.798688, 0.0, 27.024761], [3.351023, 1.5195, 15.723933], [14.28287, 1.5195, 21.328846], [12.870243, 1.5195, 26.875047]]}}, "run_times": ["r²SCAN relaxation of a strained layer in the DFT code (20 atoms): 25 s on 16 vCPUs (AMD EPYC).", "r²SCAN bands and permittivity of a strained layer in the DFT code (20 atoms): 334 s on 16 vCPUs (AMD EPYC).", "r²SCAN, HSE06, dielectric-dependent hybrid and spin–orbit levels of a strained layer in the DFT code (20 atoms): 135 s on 16 vCPUs (Intel Xeon).", "r²SCAN relaxation of a strained layer in the DFT code (20 atoms): 57 s on 16 vCPUs (Intel Xeon).", "r²SCAN bands and permittivity of a strained layer in the DFT code (20 atoms): 188 s on 16 vCPUs (AMD EPYC).", "r²SCAN, HSE06, dielectric-dependent hybrid and spin–orbit levels of a strained layer in the DFT code (20 atoms): 96 s on 16 vCPUs (AMD EPYC).", "r²SCAN relaxation of the superlattice (100 atoms): 90 s on 16 vCPUs (Intel Xeon)."]}